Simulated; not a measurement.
{"material": "amorphous B₅₁N₃₂H₁₇ at 2.584 g/cm³", "family": "covalent amorphous films", "design": {"base": "B", "second": "N", "second_percent": 32, "third": "H", "third_percent": 17, "fourth": null, "fourth_percent": 0, "packing": 87}, "nominal_atomic_percent": {"B": 51.0, "H": 17.0, "N": 32.0}, "method": "Learned potentials (NEPs) cooled 6 melts of about 114 atoms (starting temperature 4000 K) at 8.8 to 140 K/ps, at the design's density. Of several coolings of each, the amorphous one of lowest energy was annealed by the learned potential PET-MAD. The amorphous ones were 4 from NEP89. r²SCAN+rVV10 then relaxed each glass's atoms at 0 K. Springs hindered gas molecules from forming while it was hot, and where there is Si they also hinder any O from bonding to C or H. The density is an input. So fast a quench leaves far more dangling bonds than a real film has, and the composition may really crystallise or unmix. VASP then calculated the cells in r²SCAN+rVV10 at one k-point, without spin. A cell counts as relaxed if no force is over 0.15 eV/Å. A learned potential proposes how the ions follow a strain or a field, and directions in which it slides are pinned. That can leave one cell's modulus a fifth too high. The moduli are Voigt's averages, an upper bound. Neighbours are counted within 0.4 Å of the sum of their covalent radii but not across four-membered rings, and their means are over the atoms other than hydrogen. The mean bond length averages each kind of bond's median, and leaves out bonds to hydrogen. The formation energy is from the elements' crystals and molecules, whose runs had their own cutoff and k-meshes, with no correction. The electrons' responses are plain r²SCAN's. The spectrum is of independent electrons on a finer mesh, with the empty bands raised by HSE06's shift. The index is at 633 nm, from ε∞ in a finite field, with that spectrum's dispersion. A defect's absorption can pull a cell's index below √ε∞.", "check_against_measurements": {"summary": "Against measurements on deposited films, at their measured densities, this method's mean error, and its root-mean-square error in a change, were: Young's modulus 15% high and 31% (9 cases, and 4 with no value); index 31% high and 76% (10 cases, and 7 with no value); dielectric constant κ 4% low and 23% (13 cases, and 1 with no value). Over amorphous materials of all sorts, they were 1% high and 2% for 50 bond lengths, and 1% high and 13% for 53 coordination numbers. The index did no better than predicting no change. No formation energy or thermal conductivity was compared.", "properties": {"Young's modulus": {"bar": "missed, with an error in a change of 31%, against a bar of 22% and 143% for predicting no change", "least_change_taken_as_resolved": "37%"}, "dielectric constant κ": {"bar": "missed, with an error in a change of 23%, against a bar of 15% and 40% for predicting no change", "least_change_taken_as_resolved": "27%"}, "mean bond length": {"bar": "missed, with an error in a change of 2.7% among films, against a bar of 2% and 22% for predicting no change", "least_change_taken_as_resolved": "4%"}, "mean coordination number": {"bar": "missed, with an error in a change of 13% (15% among films), against a bar of 10% and 69% for predicting no change", "least_change_taken_as_resolved": "17%"}}, "failed": {"refractive index": "an error in a change of 76%, against a bar of 3.5% and 18% for predicting no change"}}, "density_g_per_cm3": {"mean": 2.584, "standard_error": 0.0, "cells": 4}, "youngs_modulus_gpa": {"mean": 375.691, "standard_error": 10.59, "cells": 4}, "refractive_index": {"mean": 2.508, "standard_error": 0.051, "cells": 3}, "static_dielectric_constant": {"mean": 8.553, "standard_error": 0.133, "cells": 2}, "mean_coordination": {"mean": 4.08, "standard_error": 0.01, "cells": 4}, "mean_bond_length_angstrom": {"mean": 1.605, "standard_error": 0.004, "cells": 4}, "formation_energy_ev_per_atom": {"mean": -0.519, "standard_error": 0.019, "cells": 4}, "pressure_gpa": {"mean": 6.301, "standard_error": 1.352, "cells": 4}, "reuss_lower_bound_on_youngs_modulus_gpa": 362.434, "neighbours": {"B": {"B": {"number": 1.957, "median_distance_angstrom": 1.769}, "H": {"number": 0.297, "median_distance_angstrom": 1.268}, "N": {"number": 2.125, "median_distance_angstrom": 1.529}}, "H": {"B": {"number": 0.896, "median_distance_angstrom": 1.268}, "N": {"number": 0.377, "median_distance_angstrom": 1.025}}, "N": {"B": {"number": 3.4, "median_distance_angstrom": 1.529}, "H": {"number": 0.2, "median_distance_angstrom": 1.025}}}, "notes_on_the_results": {"remarks": ["2 of the 6 melts ended with crystallites or stacked layers, and are left out.", "Cell 3 gave no ions' response. The learned potential, which proposes the ions' moves, kept sliding into other minima.", "HSE06's highest filled and lowest empty levels at Γ, which may be a defect's, lie 1.90, 1.96, 2.35 eV apart in the cells. It puts the six levels on each side of the gap 0.74 eV further apart, on average, than r²SCAN does.", "The cells' own indices are 2.504, 2.597, 2.421.", "These cells' mean spectrum absorbs at the index's wavelength (α is about 20,000 cm⁻¹), so that figure is the real part."]}, "run_times": ["melt and quenches on learned NEPs in LAMMPS, and an anneal on PET-MAD-S 1.6, 6 runs (112 to 116 atoms): 7,068 to 8,630 s each on 4 vCPUs (AMD EPYC).", "r²SCAN+rVV10 relaxation in VASP, 4 runs (112 to 116 atoms): 398 to 793 s each on 16 vCPUs (AMD EPYC, Intel Xeon).", "r²SCAN response to a field in VASP, 3 runs (112 to 116 atoms): 389 to 499 s each on 16 vCPUs (AMD EPYC, Intel Xeon).", "r²SCAN+rVV10 force constants in VASP, 2 runs (112 atoms): 383 to 508 s each on 16 vCPUs (Intel Xeon).", "r²SCAN+rVV10 elastic constants in VASP, 4 runs (112 to 116 atoms): 522 to 893 s each on 16 vCPUs (AMD EPYC, Intel Xeon).", "HSE06 levels in VASP, 3 runs (112 to 116 atoms): 50 to 66 s each on 16 vCPUs (AMD EPYC, Intel Xeon).", "r²SCAN optical spectrum in VASP, 3 runs (112 to 116 atoms): 236 to 352 s each on 16 vCPUs (AMD EPYC, Intel Xeon).", "r²SCAN+rVV10 force constants in VASP, with no result: 365 s on 16 vCPUs (AMD EPYC)."]}